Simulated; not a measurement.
{"fragment": "CH3C(C)(CH3)NH2", "formula": "C4H8N", "face": "Ni(111)", "about": "Part of a network of reactions for the thermal atomic layer deposition of Ni on itself. The slab was cut from the crystal at rev-vdW-DF2's lattice (a = 3.497 Å), and is 6.1 Å thick, with its lowest 50% of atoms held. It's a magnet in rev-vdW-DF2, with up to 0.7 μB on an atom, and the learned potentials that proposed its structures take no spin. In rev-vdW-DF2's tests of this slab with Cl, CO and an adatom, a finer k-mesh than the energies' moved an energy of adsorption by up to 0.01 eV (0.8%), a wider cell (where the site was the same) by 0.007 eV (0.4%), and more held layers by 0.01 eV (0.6%), where the percentages are of those energies' mean size. r²SCAN+rVV10 makes the clean slab a stronger magnet than rev-vdW-DF2 does (0.81 μB an atom against 0.65), and can stand apart on it: counted from CH₄ and H₂, it puts a C atom 0.48 eV higher, against at most 0.13 on the pure metals without spin.", "method": "Plane-wave PAW DFT. rev-vdW-DF2 made the structures and vibrations, from starts that learned potentials proposed, and r²SCAN+rVV10, optB88-vdW and RPBE are single points on those structures. optB88-vdW is close kin to rev-vdW-DF2, so their agreement shows little, and RPBE has no dispersion, so it binds large fragments too weakly. A star marks what is adsorbed. Each fragment is alone in its cell on a clean face, where a film that grows is crowded and rough. Energies are electronic, with no zero-point energy unless they say so. The slab is Ni64, with its lowest 32 atoms held, in a cell of 0.85 nm² by 22.5 Å, with a dipole correction. Its k-mesh is 2×2 shifted for structures and 3×3 shifted for energies, which are extrapolated from a Gaussian smearing of 0.2 eV. Each energy had a search for lower electronic states. rev-vdW-DF2's also tested for a magnet, and the other methods have spin only where it found one. Free molecules and solids were relaxed in rev-vdW-DF2 too, in cells and meshes of their own, and each method has one cutoff for them and the slab. Atoms count as bonded within 1.22 times the sum of their covalent radii plus 0.1 Å, and hollows of different stacking aren't told apart. Wavenumbers are with the slab held still, so by the reduced mass the stretch of a bond to one of its atoms is too low, by up to about half where that atom is much the lighter.", "search": "The learned potential PET-MAD relaxed 112 starts, which were made by docking it at random sites. It then tried 96 changes to the lowest. Another learned potential relaxed 144 more starts. DFT relaxed 4 of the proposed structures.", "known_errors": ["Against 9 binding energies of H, O and small molecules on Ru, Rh and Ir, derived from measurements, the mean absolute error was 0.33 eV (29% of the mean size) in rev-vdW-DF2, 0.49 (43%) in r²SCAN+rVV10, 0.33 (29%) in optB88-vdW and 0.29 (25%) in RPBE. In rev-vdW-DF2, all of them were too strong. RPBE's error is mostly that of NH₃ and two alkanes, which it binds too weakly or not at all. In rev-vdW-DF2, 7 differences between them of over 0.2 eV (0.61 on average) were 25% off, and 100% had the right sign. So rev-vdW-DF2 missed our pass mark (0.2 eV and 25%, with differences under 50% off and 85% right in sign). Trends between faces are barely tested. No measured case had a halogen, a precursor or a large ligand, or was on Mo or a compound.", "A random 75 early fragments were searched again, about three times as hard and from another seed. In rev-vdW-DF2 that found a state over 0.1 eV lower (3% of a mean formation energy) in 6 of them, by at most 0.8 eV. The larger ones among them had had about 50 to 65 starts on PET-MAD, where later ones have 112."], "first_starts_that_became_something_else_on_PET-MAD": {"cyclo[C(CH3)2CNH2]*": 2, "cyclo[C(CH3)(NH2)CCH3]*": 1, "CH3CC(CH3)NH2*": 1}, "formation_energy_eV": {"reaction": "4 CH4(g) + NH3(g) → CH3C(C)(CH3)NH2* + 5.5 H2(g)", "rev-vdW-DF2": 2.58, "r²SCAN+rVV10": 3.01, "optB88-vdW": 2.57, "RPBE": 4.48, "range": "1.91 eV, 60% of their mean size (0.44 eV without RPBE)", "signs": "agree"}, "in_rev-vdW-DF2": {"bonded": "C to 3 Ni; N to 1 Ni", "bonds_to_the_slab_Å": {"C1–Ni(s)": [1.83, 1.83, 1.88], "N11–Ni(s)": [2.05]}, "own_bonds_Å": {"C1–C2": 1.52, "C2–C3": 1.53, "C2–C7": 1.53, "C2–N11": 1.53}, "bader_charge_e": -0.27, "bader_charges_e": {"C1": -0.45, "C2": 0.31, "C3": 0.01, "C7": 0.01, "N11": -0.95}, "work_function_eV": {"clean": 5.33, "with_it": 3.98}, "d_band_centre_of_the_bonded_atoms_when_clean_eV": -1.46, "moment_of_the_cell_μB": {"clean": 41.45, "with_it": 39.52}, "largest_move_of_a_slab_atom_Å": 0.22, "wavenumbers_cm-1": "72 93 120 234 235 250 264 319 378 390 498 537 573 583 754 885 915 966 978 985 1032 1131 1188 1246 1339 1361 1416 1428 1434 1448 1555 2924 2928 2994 2996 3016 3019 3340 3418", "poses_and_their_eV_above_it_on_the_structures_mesh": [["C to 3 Ni; N to 1 Ni", 0.0], ["C to 3 Ni; N to 1 Ni", 0.03], ["C to 3 Ni", 0.23]], "structure_Å": "C1 0.00 0.00 1.17; C2 0.59 -0.34 2.53; C3 0.92 0.93 3.33; H4 1.65 1.55 2.78; H5 1.32 0.67 4.32; H6 0.01 1.53 3.46; C7 -0.35 -1.25 3.33; H8 0.07 -1.47 4.32; H9 -1.32 -0.76 3.46; H10 -0.53 -2.19 2.79; N11 1.88 -1.09 2.22; H12 2.68 -0.60 2.63; H13 1.85 -2.03 2.63; Ni(s) -1.39 0.80 0.20; Ni(s) -0.25 -1.36 -0.02; Ni(s) 1.06 0.89 -0.02; Ni(s) 2.26 -1.30 0.22"}, "run_times": ["a search for a fragment's poses with the learned potential PET-MAD (77 atoms): 389 s on 16 vCPUs (AMD EPYC).", "relaxations with a learned potential, and not DFT (77 atoms): 27 s on one shared H100.", "rev-vdW-DF2 relaxation of a slab, 5 runs (64 to 77 atoms): 78 to 381 s each on 16 vCPUs (AMD EPYC, Intel Xeon).", "rev-vdW-DF2 single point on a slab, with a search for lower electronic states, 3 runs (64 to 77 atoms): 145 to 477 s each on 16 vCPUs (AMD EPYC, Intel Xeon).", "r²SCAN+rVV10 single point on a slab, with a search for lower electronic states, 2 runs (64 to 77 atoms): 550 to 631 s each on 16 vCPUs (Intel Xeon).", "optB88-vdW single point on a slab, with a search for lower electronic states, 2 runs (64 to 77 atoms): 158 to 179 s each on 16 vCPUs (AMD EPYC).", "RPBE single point on a slab, with a search for lower electronic states, 2 runs (64 to 77 atoms): 283 to 316 s each on 16 vCPUs (Intel Xeon).", "rev-vdW-DF2 force constants of an adsorbate by finite differences in the DFT code, 3 runs (77 atoms): 670 to 779 s each on 16 vCPUs (AMD EPYC, Intel Xeon)."]}